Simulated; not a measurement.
{"series": "A film of a polar (Pca2₁) fluorite-type crystal (001), 8 cation planes thick, at the polar bulk's lattice, between CoAl(110) electrodes", "what_changes": "the film", "about": "These values are gathered from the members' own records, and the series may have further members that aren't given here. A pair of members is compared in the methods that have both. The methods disagree on it if two put it in opposite orders, each by more than any stated margin, and it's otherwise too close to tell if one is within that margin. Signs are counted likewise. A percentage is null where the mean size is within the margin. Agreement between methods doesn't show that they're right.", "quantities": [{"quantity": "the electron barrier at the top electrode, with the polarisation pointing towards it, with HSE06's band edges, in eV", "methods_and_checks": ["Each is a shorted, periodic stack at 0 K, relaxed in r²SCAN+rVV10 in VASP from one domain, with interfaces that the learned potential PET-MAD proposed. The other methods are single points on that structure. The electrodes are strained onto the film, by amounts and in cells that can differ between members. An alloy is one ordered arrangement. A stack with an electrode of pure Fe, Co or Ni has collinear spin, and any other has no spin, even if it's magnetic. A barrier is the distance from the Fermi level to the film's band edge, extrapolated to its outermost cations along the straight line of the electrostatic potential at its middle's atoms, whose slope is the field. In a polar (001) fluorite that line is fitted with a tail from each face, which falls to 31% a plane, so its field is the one that the middle would have without the faces' distortions. The values with HSE06's edges are r²SCAN+rVV10's, moved by HSE06's shift of the edge in the film's bulk, so for one bulk their changes are r²SCAN+rVV10's own. These ideal interfaces miss our marks against measured ones, which are rough, oxidised and full of defects. Our 52 barriers with HSE06's edges are a mean of 0.6 eV (28%) off, counting three that we couldn't calculate as wholly wrong, and their changes between electrodes 0.47 eV (94%), with 71% of signs right. In GaN the Fermi level always came out too near the valence band, by up to 1.2 eV. In our own tests, HSE06 in the whole stack differed from its edges alone by a mean of 0.15 eV, and by up to 0.7 (25%). An electrode twice as thick moved two stacks' barriers by up to 0.07 eV (3%), and Quantum ESPRESSO matched VASP's PBEsol barriers to a mean of 0.01 eV (under 1%). Faces of nearly the same energy can have very different barriers, and the search can miss a lower one. Between HfO₂, Hf₀.₅Zr₀.₅O₂ and ZrO₂ on one electrode, beyond the usual shift between those films, 30% of the barriers differed by over 0.25 eV (14% of their mean), and the worst by 2.5 eV, which can reverse the change on switching. So such a difference may come from the face that was found, and not from the film or electrode."], "members": [{"member": "HfO₂", "note": "Its cell has 79 Å², with an electrode strained by up to 7%. The film is reconstructed at the face that the polarisation points towards, which can move a barrier by several tenths of an eV. It has doubts on spin.", "HSE06's edges on r²SCAN+rVV10's line-up": 3.31}, {"member": "Hf₀.₅Zr₀.₅O₂", "note": "Its cell has 79 Å², with an electrode strained by up to 7%. The film is reconstructed at the face that the polarisation points towards, which can move a barrier by several tenths of an eV. It has doubts on spin.", "HSE06's edges on r²SCAN+rVV10's line-up": 2.87}, {"member": "ZrO₂", "note": "Its cell has 80 Å², with an electrode strained by up to 6%. The film is reconstructed at the face that the polarisation points towards, which can move a barrier by several tenths of an eV. It has doubts on spin.", "HSE06's edges on r²SCAN+rVV10's line-up": 2.65}]}, {"quantity": "the electron barrier at the top electrode, with the polarisation pointing towards it, in eV", "methods_and_checks": ["Each is a shorted, periodic stack at 0 K, relaxed in r²SCAN+rVV10 in VASP from one domain, with interfaces that the learned potential PET-MAD proposed. The other methods are single points on that structure. The electrodes are strained onto the film, by amounts and in cells that can differ between members. An alloy is one ordered arrangement. A stack with an electrode of pure Fe, Co or Ni has collinear spin, and any other has no spin, even if it's magnetic. A barrier is the distance from the Fermi level to the film's band edge, extrapolated to its outermost cations along the straight line of the electrostatic potential at its middle's atoms, whose slope is the field. In a polar (001) fluorite that line is fitted with a tail from each face, which falls to 31% a plane, so its field is the one that the middle would have without the faces' distortions. These ideal interfaces miss our marks against measured ones, which are rough, oxidised and full of defects. Our 52 barriers with HSE06's edges are a mean of 0.6 eV (28%) off, counting three that we couldn't calculate as wholly wrong, and their changes between electrodes 0.47 eV (94%), with 71% of signs right. In GaN the Fermi level always came out too near the valence band, by up to 1.2 eV. In our own tests, HSE06 in the whole stack differed from its edges alone by a mean of 0.15 eV, and by up to 0.7 (25%). An electrode twice as thick moved two stacks' barriers by up to 0.07 eV (3%), and Quantum ESPRESSO matched VASP's PBEsol barriers to a mean of 0.01 eV (under 1%). Faces of nearly the same energy can have very different barriers, and the search can miss a lower one. Between HfO₂, Hf₀.₅Zr₀.₅O₂ and ZrO₂ on one electrode, beyond the usual shift between those films, 30% of the barriers differed by over 0.25 eV (14% of their mean), and the worst by 2.5 eV, which can reverse the change on switching. So such a difference may come from the face that was found, and not from the film or electrode."], "members": [{"member": "HfO₂", "note": "Its cell has 79 Å², with an electrode strained by up to 7%. The film is reconstructed at the face that the polarisation points towards, which can move a barrier by several tenths of an eV. It has doubts on spin.", "r²SCAN+rVV10": 2.89, "PBEsol": 2.57, "LDA": 2.47, "RPBE": 2.7}, {"member": "Hf₀.₅Zr₀.₅O₂", "note": "Its cell has 79 Å², with an electrode strained by up to 7%. The film is reconstructed at the face that the polarisation points towards, which can move a barrier by several tenths of an eV. It has doubts on spin.", "r²SCAN+rVV10": 2.44, "PBEsol": 2.15, "LDA": 2.09, "RPBE": 2.22}, {"member": "ZrO₂", "note": "Its cell has 80 Å², with an electrode strained by up to 6%. The film is reconstructed at the face that the polarisation points towards, which can move a barrier by several tenths of an eV. It has doubts on spin.", "r²SCAN+rVV10": 2.24, "PBEsol": 1.96, "LDA": 1.91, "RPBE": 2.02}], "agreement": {"margin": 0.05, "all methods": {"on_each_member's_sign": {"agree": 3, "disagree": 0}, "on_each_pair's_order": {"agree": 3, "disagree": 0}}, "PBEsol against r²SCAN+rVV10": {"on_each_member's_sign": {"agree": 3, "disagree": 0}, "on_each_pair's_order": {"agree": 3, "disagree": 0}, "mean_difference": -0.297, "mean_absolute_difference_as_percent_of_the_mean_size": 11.8, "mean_absolute_difference_in_changes_between_members_as_percent_of_their_mean_size": 6.2}, "LDA against r²SCAN+rVV10": {"on_each_member's_sign": {"agree": 3, "disagree": 0}, "on_each_pair's_order": {"agree": 3, "disagree": 0}, "mean_difference": -0.367, "mean_absolute_difference_as_percent_of_the_mean_size": 14.5, "mean_absolute_difference_in_changes_between_members_as_percent_of_their_mean_size": 13.8}, "RPBE against r²SCAN+rVV10": {"on_each_member's_sign": {"agree": 3, "disagree": 0}, "on_each_pair's_order": {"agree": 3, "disagree": 0}, "mean_difference": -0.21, "mean_absolute_difference_as_percent_of_the_mean_size": 8.3, "mean_absolute_difference_in_changes_between_members_as_percent_of_their_mean_size": 4.6}}}, {"quantity": "the electron barrier at the top electrode, with the polarisation pointing away from it, with HSE06's band edges, in eV", "methods_and_checks": ["Each is a shorted, periodic stack at 0 K, relaxed in r²SCAN+rVV10 in VASP from one domain, with interfaces that the learned potential PET-MAD proposed. The other methods are single points on that structure. The electrodes are strained onto the film, by amounts and in cells that can differ between members. An alloy is one ordered arrangement. A stack with an electrode of pure Fe, Co or Ni has collinear spin, and any other has no spin, even if it's magnetic. A barrier is the distance from the Fermi level to the film's band edge, extrapolated to its outermost cations along the straight line of the electrostatic potential at its middle's atoms, whose slope is the field. In a polar (001) fluorite that line is fitted with a tail from each face, which falls to 31% a plane, so its field is the one that the middle would have without the faces' distortions. The values with HSE06's edges are r²SCAN+rVV10's, moved by HSE06's shift of the edge in the film's bulk, so for one bulk their changes are r²SCAN+rVV10's own. These ideal interfaces miss our marks against measured ones, which are rough, oxidised and full of defects. Our 52 barriers with HSE06's edges are a mean of 0.6 eV (28%) off, counting three that we couldn't calculate as wholly wrong, and their changes between electrodes 0.47 eV (94%), with 71% of signs right. In GaN the Fermi level always came out too near the valence band, by up to 1.2 eV. In our own tests, HSE06 in the whole stack differed from its edges alone by a mean of 0.15 eV, and by up to 0.7 (25%). An electrode twice as thick moved two stacks' barriers by up to 0.07 eV (3%), and Quantum ESPRESSO matched VASP's PBEsol barriers to a mean of 0.01 eV (under 1%). Faces of nearly the same energy can have very different barriers, and the search can miss a lower one. Between HfO₂, Hf₀.₅Zr₀.₅O₂ and ZrO₂ on one electrode, beyond the usual shift between those films, 30% of the barriers differed by over 0.25 eV (14% of their mean), and the worst by 2.5 eV, which can reverse the change on switching. So such a difference may come from the face that was found, and not from the film or electrode."], "members": [{"member": "HfO₂", "note": "Its cell has 79 Å², with an electrode strained by up to 7%. The film is reconstructed at the face that the polarisation points towards, which can move a barrier by several tenths of an eV. It has doubts on spin.", "HSE06's edges on r²SCAN+rVV10's line-up": 2.03}, {"member": "Hf₀.₅Zr₀.₅O₂", "note": "Its cell has 79 Å², with an electrode strained by up to 7%. The film is reconstructed at the face that the polarisation points towards, which can move a barrier by several tenths of an eV. It has doubts on spin.", "HSE06's edges on r²SCAN+rVV10's line-up": 1.69}, {"member": "ZrO₂", "note": "Its cell has 80 Å², with an electrode strained by up to 6%. The film is reconstructed at the face that the polarisation points towards, which can move a barrier by several tenths of an eV. It has doubts on spin.", "HSE06's edges on r²SCAN+rVV10's line-up": 1.53}]}, {"quantity": "the electron barrier at the top electrode, with the polarisation pointing away from it, in eV", "methods_and_checks": ["Each is a shorted, periodic stack at 0 K, relaxed in r²SCAN+rVV10 in VASP from one domain, with interfaces that the learned potential PET-MAD proposed. The other methods are single points on that structure. The electrodes are strained onto the film, by amounts and in cells that can differ between members. An alloy is one ordered arrangement. A stack with an electrode of pure Fe, Co or Ni has collinear spin, and any other has no spin, even if it's magnetic. A barrier is the distance from the Fermi level to the film's band edge, extrapolated to its outermost cations along the straight line of the electrostatic potential at its middle's atoms, whose slope is the field. In a polar (001) fluorite that line is fitted with a tail from each face, which falls to 31% a plane, so its field is the one that the middle would have without the faces' distortions. These ideal interfaces miss our marks against measured ones, which are rough, oxidised and full of defects. Our 52 barriers with HSE06's edges are a mean of 0.6 eV (28%) off, counting three that we couldn't calculate as wholly wrong, and their changes between electrodes 0.47 eV (94%), with 71% of signs right. In GaN the Fermi level always came out too near the valence band, by up to 1.2 eV. In our own tests, HSE06 in the whole stack differed from its edges alone by a mean of 0.15 eV, and by up to 0.7 (25%). An electrode twice as thick moved two stacks' barriers by up to 0.07 eV (3%), and Quantum ESPRESSO matched VASP's PBEsol barriers to a mean of 0.01 eV (under 1%). Faces of nearly the same energy can have very different barriers, and the search can miss a lower one. Between HfO₂, Hf₀.₅Zr₀.₅O₂ and ZrO₂ on one electrode, beyond the usual shift between those films, 30% of the barriers differed by over 0.25 eV (14% of their mean), and the worst by 2.5 eV, which can reverse the change on switching. So such a difference may come from the face that was found, and not from the film or electrode."], "members": [{"member": "HfO₂", "note": "Its cell has 79 Å², with an electrode strained by up to 7%. The film is reconstructed at the face that the polarisation points towards, which can move a barrier by several tenths of an eV. It has doubts on spin.", "r²SCAN+rVV10": 1.61, "PBEsol": 1.41, "LDA": 1.29, "RPBE": 1.49}, {"member": "Hf₀.₅Zr₀.₅O₂", "note": "Its cell has 79 Å², with an electrode strained by up to 7%. The film is reconstructed at the face that the polarisation points towards, which can move a barrier by several tenths of an eV. It has doubts on spin.", "r²SCAN+rVV10": 1.27, "PBEsol": 1.08, "LDA": 0.99, "RPBE": 1.11}, {"member": "ZrO₂", "note": "Its cell has 80 Å², with an electrode strained by up to 6%. The film is reconstructed at the face that the polarisation points towards, which can move a barrier by several tenths of an eV. It has doubts on spin.", "r²SCAN+rVV10": 1.12, "PBEsol": 0.91, "LDA": 0.86, "RPBE": 0.96}], "agreement": {"margin": 0.05, "all methods": {"on_each_member's_sign": {"agree": 3, "disagree": 0}, "on_each_pair's_order": {"agree": 3, "disagree": 0}}, "PBEsol against r²SCAN+rVV10": {"on_each_member's_sign": {"agree": 3, "disagree": 0}, "on_each_pair's_order": {"agree": 3, "disagree": 0}, "mean_difference": -0.2, "mean_absolute_difference_as_percent_of_the_mean_size": 15.0, "mean_absolute_difference_in_changes_between_members_as_percent_of_their_mean_size": 4.1}, "LDA against r²SCAN+rVV10": {"on_each_member's_sign": {"agree": 3, "disagree": 0}, "on_each_pair's_order": {"agree": 3, "disagree": 0}, "mean_difference": -0.287, "mean_absolute_difference_as_percent_of_the_mean_size": 21.5, "mean_absolute_difference_in_changes_between_members_as_percent_of_their_mean_size": 12.2}, "RPBE against r²SCAN+rVV10": {"on_each_member's_sign": {"agree": 3, "disagree": 0}, "on_each_pair's_order": {"agree": 3, "disagree": 0}, "mean_difference": -0.147, "mean_absolute_difference_as_percent_of_the_mean_size": 11.0, "mean_absolute_difference_in_changes_between_members_as_percent_of_their_mean_size": 8.2}}}, {"quantity": "the upward polarisation in the film's middle, as a share of the bulk's at the same strain, after relaxing from the upward state", "methods_and_checks": ["Each is a shorted, periodic stack at 0 K, relaxed in r²SCAN+rVV10 in VASP from one domain, with interfaces that the learned potential PET-MAD proposed. The other methods are single points on that structure. The electrodes are strained onto the film, by amounts and in cells that can differ between members. An alloy is one ordered arrangement. A stack with an electrode of pure Fe, Co or Ni has collinear spin, and any other has no spin, even if it's magnetic. The barriers' changes on switching also miss our mark. Eight are a mean of 0.7 eV (130%) from measured ones, which is worse than guessing no change. SrRuO₃'s screening length on BaTiO₃ is 2.1 and 3.4 times two measured ones. An electrode twice as thick moved two stacks' changes by 0.05 eV (14 and 10%). Faces of nearly the same energy can have very different barriers, and the search can miss a lower one. Between HfO₂, Hf₀.₅Zr₀.₅O₂ and ZrO₂ on one electrode, beyond the usual shift between those films, 30% of the barriers differed by over 0.25 eV (14% of their mean), and the worst by 2.5 eV, which can reverse the change on switching. So such a difference may come from the face that was found, and not from the film or electrode."], "members": [{"member": "HfO₂", "note": "Its cell has 79 Å², with an electrode strained by up to 7%. The film is reconstructed at the face that the polarisation points towards, which can move a barrier by several tenths of an eV. It has doubts on spin.", "r²SCAN+rVV10": 1.18}, {"member": "Hf₀.₅Zr₀.₅O₂", "note": "Its cell has 79 Å², with an electrode strained by up to 7%. The film is reconstructed at the face that the polarisation points towards, which can move a barrier by several tenths of an eV. It has doubts on spin.", "r²SCAN+rVV10": 1.19}, {"member": "ZrO₂", "note": "Its cell has 80 Å², with an electrode strained by up to 6%. The film is reconstructed at the face that the polarisation points towards, which can move a barrier by several tenths of an eV. It has doubts on spin.", "r²SCAN+rVV10": 1.2}]}, {"quantity": "the top electrode's electron barrier with the polarisation pointing away from it, less that with it pointing towards it, in eV", "methods_and_checks": ["Each is a shorted, periodic stack at 0 K, relaxed in r²SCAN+rVV10 in VASP from one domain, with interfaces that the learned potential PET-MAD proposed. The other methods are single points on that structure. The electrodes are strained onto the film, by amounts and in cells that can differ between members. An alloy is one ordered arrangement. A stack with an electrode of pure Fe, Co or Ni has collinear spin, and any other has no spin, even if it's magnetic. A barrier is the distance from the Fermi level to the film's band edge, extrapolated to its outermost cations along the straight line of the electrostatic potential at its middle's atoms, whose slope is the field. In a polar (001) fluorite that line is fitted with a tail from each face, which falls to 31% a plane, so its field is the one that the middle would have without the faces' distortions. A cubic electrode on a perovskite starts from one registry in both polarities, and otherwise each polarity has its own lowest interfaces. A change in their bonding can outweigh the imperfect screening, and reverse the sign. The barriers' changes on switching also miss our mark. Eight are a mean of 0.7 eV (130%) from measured ones, which is worse than guessing no change. SrRuO₃'s screening length on BaTiO₃ is 2.1 and 3.4 times two measured ones. An electrode twice as thick moved two stacks' changes by 0.05 eV (14 and 10%). Faces of nearly the same energy can have very different barriers, and the search can miss a lower one. Between HfO₂, Hf₀.₅Zr₀.₅O₂ and ZrO₂ on one electrode, beyond the usual shift between those films, 30% of the barriers differed by over 0.25 eV (14% of their mean), and the worst by 2.5 eV, which can reverse the change on switching. So such a difference may come from the face that was found, and not from the film or electrode."], "members": [{"member": "HfO₂", "note": "Its cell has 79 Å², with an electrode strained by up to 7%. The film is reconstructed at the face that the polarisation points towards, which can move a barrier by several tenths of an eV. It has doubts on spin.", "r²SCAN+rVV10": -1.28, "PBEsol": -1.15, "LDA": -1.18, "RPBE": -1.21}, {"member": "Hf₀.₅Zr₀.₅O₂", "note": "Its cell has 79 Å², with an electrode strained by up to 7%. The film is reconstructed at the face that the polarisation points towards, which can move a barrier by several tenths of an eV. It has doubts on spin.", "r²SCAN+rVV10": -1.18, "PBEsol": -1.07, "LDA": -1.09, "RPBE": -1.12}, {"member": "ZrO₂", "note": "Its cell has 80 Å², with an electrode strained by up to 6%. The film is reconstructed at the face that the polarisation points towards, which can move a barrier by several tenths of an eV. It has doubts on spin.", "r²SCAN+rVV10": -1.12, "PBEsol": -1.05, "LDA": -1.05, "RPBE": -1.06}], "agreement": {"margin": 0.05, "all methods": {"on_each_member's_sign": {"agree": 3, "disagree": 0}, "on_each_pair's_order": {"agree": 2, "disagree": 0, "too_close_to_tell": 1}}, "PBEsol against r²SCAN+rVV10": {"on_each_member's_sign": {"agree": 3, "disagree": 0}, "on_each_pair's_order": {"agree": 2, "disagree": 0, "too_close_to_tell": 1}, "mean_difference": 0.103, "mean_absolute_difference_as_percent_of_the_mean_size": 8.7, "mean_absolute_difference_in_changes_between_members_as_percent_of_their_mean_size": 37.5}, "LDA against r²SCAN+rVV10": {"on_each_member's_sign": {"agree": 3, "disagree": 0}, "on_each_pair's_order": {"agree": 2, "disagree": 0, "too_close_to_tell": 1}, "mean_difference": 0.0867, "mean_absolute_difference_as_percent_of_the_mean_size": 7.3, "mean_absolute_difference_in_changes_between_members_as_percent_of_their_mean_size": 18.8}, "RPBE against r²SCAN+rVV10": {"on_each_member's_sign": {"agree": 3, "disagree": 0}, "on_each_pair's_order": {"agree": 3, "disagree": 0}, "mean_difference": 0.0633, "mean_absolute_difference_as_percent_of_the_mean_size": 5.3, "mean_absolute_difference_in_changes_between_members_as_percent_of_their_mean_size": 6.3}}}, {"quantity": "the top electrode's effective screening length, in Å", "methods_and_checks": ["Each is a shorted, periodic stack at 0 K, relaxed in r²SCAN+rVV10 in VASP from one domain, with interfaces that the learned potential PET-MAD proposed. The other methods are single points on that structure. The electrodes are strained onto the film, by amounts and in cells that can differ between members. An alloy is one ordered arrangement. A stack with an electrode of pure Fe, Co or Ni has collinear spin, and any other has no spin, even if it's magnetic. A barrier is the distance from the Fermi level to the film's band edge, extrapolated to its outermost cations along the straight line of the electrostatic potential at its middle's atoms, whose slope is the field. In a polar (001) fluorite that line is fitted with a tail from each face, which falls to 31% a plane, so its field is the one that the middle would have without the faces' distortions. The effective screening length is ε₀ times the barrier's change on switching, over the displacement field's. A cubic electrode on a perovskite starts from one registry in both polarities, and otherwise each polarity has its own lowest interfaces. A change in their bonding can outweigh the imperfect screening, and reverse the sign. The barriers' changes on switching also miss our mark. Eight are a mean of 0.7 eV (130%) from measured ones, which is worse than guessing no change. SrRuO₃'s screening length on BaTiO₃ is 2.1 and 3.4 times two measured ones. An electrode twice as thick moved two stacks' changes by 0.05 eV (14 and 10%). Faces of nearly the same energy can have very different barriers, and the search can miss a lower one. Between HfO₂, Hf₀.₅Zr₀.₅O₂ and ZrO₂ on one electrode, beyond the usual shift between those films, 30% of the barriers differed by over 0.25 eV (14% of their mean), and the worst by 2.5 eV, which can reverse the change on switching. So such a difference may come from the face that was found, and not from the film or electrode."], "members": [{"member": "HfO₂", "note": "Its cell has 79 Å², with an electrode strained by up to 7%. The film is reconstructed at the face that the polarisation points towards, which can move a barrier by several tenths of an eV. It has doubts on spin.", "r²SCAN+rVV10": -0.083}, {"member": "Hf₀.₅Zr₀.₅O₂", "note": "Its cell has 79 Å², with an electrode strained by up to 7%. The film is reconstructed at the face that the polarisation points towards, which can move a barrier by several tenths of an eV. It has doubts on spin.", "r²SCAN+rVV10": -0.076}, {"member": "ZrO₂", "note": "Its cell has 80 Å², with an electrode strained by up to 6%. The film is reconstructed at the face that the polarisation points towards, which can move a barrier by several tenths of an eV. It has doubts on spin.", "r²SCAN+rVV10": -0.072}]}, {"quantity": "the field along the polarisation, in MV/cm", "methods_and_checks": ["Each is a shorted, periodic stack at 0 K, relaxed in r²SCAN+rVV10 in VASP from one domain, with interfaces that the learned potential PET-MAD proposed. The other methods are single points on that structure. The electrodes are strained onto the film, by amounts and in cells that can differ between members. An alloy is one ordered arrangement. A stack with an electrode of pure Fe, Co or Ni has collinear spin, and any other has no spin, even if it's magnetic. A barrier is the distance from the Fermi level to the film's band edge, extrapolated to its outermost cations along the straight line of the electrostatic potential at its middle's atoms, whose slope is the field. In a polar (001) fluorite that line is fitted with a tail from each face, which falls to 31% a plane, so its field is the one that the middle would have without the faces' distortions. A cubic electrode on a perovskite starts from one registry in both polarities, and otherwise each polarity has its own lowest interfaces. A change in their bonding can outweigh the imperfect screening, and reverse the sign. The barriers' changes on switching also miss our mark. Eight are a mean of 0.7 eV (130%) from measured ones, which is worse than guessing no change. SrRuO₃'s screening length on BaTiO₃ is 2.1 and 3.4 times two measured ones. An electrode twice as thick moved two stacks' changes by 0.05 eV (14 and 10%). Faces of nearly the same energy can have very different barriers, and the search can miss a lower one. Between HfO₂, Hf₀.₅Zr₀.₅O₂ and ZrO₂ on one electrode, beyond the usual shift between those films, 30% of the barriers differed by over 0.25 eV (14% of their mean), and the worst by 2.5 eV, which can reverse the change on switching. So such a difference may come from the face that was found, and not from the film or electrode."], "members": [{"member": "HfO₂", "note": "Its cell has 79 Å², with an electrode strained by up to 7%. The film is reconstructed at the face that the polarisation points towards, which can move a barrier by several tenths of an eV. It has doubts on spin.", "r²SCAN+rVV10": 7.33, "PBEsol": 6.63, "LDA": 6.76, "RPBE": 6.94}, {"member": "Hf₀.₅Zr₀.₅O₂", "note": "Its cell has 79 Å², with an electrode strained by up to 7%. The film is reconstructed at the face that the polarisation points towards, which can move a barrier by several tenths of an eV. It has doubts on spin.", "r²SCAN+rVV10": 6.74, "PBEsol": 6.12, "LDA": 6.26, "RPBE": 6.39}, {"member": "ZrO₂", "note": "Its cell has 80 Å², with an electrode strained by up to 6%. The film is reconstructed at the face that the polarisation points towards, which can move a barrier by several tenths of an eV. It has doubts on spin.", "r²SCAN+rVV10": 6.36, "PBEsol": 5.98, "LDA": 5.95, "RPBE": 6.03}], "agreement": {"margin": 0.3, "all methods": {"on_each_member's_sign": {"agree": 3, "disagree": 0}, "on_each_pair's_order": {"agree": 2, "disagree": 0, "too_close_to_tell": 1}}, "PBEsol against r²SCAN+rVV10": {"on_each_member's_sign": {"agree": 3, "disagree": 0}, "on_each_pair's_order": {"agree": 2, "disagree": 0, "too_close_to_tell": 1}, "mean_difference": -0.567, "mean_absolute_difference_as_percent_of_the_mean_size": 8.3, "mean_absolute_difference_in_changes_between_members_as_percent_of_their_mean_size": 33.0}, "LDA against r²SCAN+rVV10": {"on_each_member's_sign": {"agree": 3, "disagree": 0}, "on_each_pair's_order": {"agree": 3, "disagree": 0}, "mean_difference": -0.487, "mean_absolute_difference_as_percent_of_the_mean_size": 7.1, "mean_absolute_difference_in_changes_between_members_as_percent_of_their_mean_size": 16.5}, "RPBE against r²SCAN+rVV10": {"on_each_member's_sign": {"agree": 3, "disagree": 0}, "on_each_pair's_order": {"agree": 3, "disagree": 0}, "mean_difference": -0.357, "mean_absolute_difference_as_percent_of_the_mean_size": 5.2, "mean_absolute_difference_in_changes_between_members_as_percent_of_their_mean_size": 6.2}}}]}